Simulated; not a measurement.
{"conductor": "WC (WC type)", "space_group": "P-6m2 (187)", "shape": "a free-standing (0001) film with both faces ending in W", "atoms_in_the_bare_cut's_repeat": "W15C14", "nominal_thickness_nm_at_r²SCAN's_lattice": 4.12, "series": ["The (0001) films of WC (WC type) with both faces ending in W"], "about": "The ballistic conductance counts the channels that are open along the current, with the atoms at rest. It's the most that this perfect periodic structure could pass, with ideal contacts, and isn't a resistivity: a real line conducts far less once it's longer than a mean free path, and roughness can scatter its surface's states most.", "method": "Plane-wave PAW DFT in VASP, in r²SCAN, PBEsol, RPBE and PBEsol+SOC, at 450 eV, with the datasets C and W_sv, about 15 Å of vacuum and no dipole correction. The structure is r²SCAN's, and in PBEsol and RPBE it's scaled evenly to that method's own bulk volume, without being relaxed again. PBEsol+SOC adds spin–orbit coupling to PBEsol's converged potential, without further self-consistency. The self-consistent run, which gives the work function, has a Gaussian smearing of 0.06 eV, and k-points that span 60 Å or more. In its fixed potential we took the bands and their slopes at 532 k-points in r²SCAN, on a mesh that is 2 times as fine near the Fermi level. Our own script then continued each level linearly across its cell of that mesh, found the chemical potential at 300 K, and averaged the number of open channels over the electrons' energies. The bulk's values are calculated likewise, along the same direction. The nominal thickness is that of a layer that holds the conductor's atoms at the bulk's mean volume for an atom. The excess energy is at 0 K, over as much of the bulk crystal as its atoms make, with the rest as W metal. That is a lower bound, as the conductor may form a richer compound before it can stand beside that element. 1 fΩ m² is 10⁻¹⁵ Ω m², and one quantum is 77.5 µS.", "structure_found_by": "It's a flat cut through the crystal. It keeps r²SCAN's bulk lattice along its plane, in the shortest repeat. PBEsol relaxed all its atoms, both as cut and from a shaken start with no symmetry. The shaken one ended no lower, to within 9 meV, so r²SCAN then relaxed the other. Longer repeats and other packings weren't searched, so it needn't be the lowest form, and a real film might reconstruct or break up. r²SCAN's relaxation has 0.1 eV of smearing, and k-points that span 40 Å or more. With those it also tried a start with parallel moments and one with mixed signs. No moment of 0.1 μB stayed that lowers the cell by 3 meV, so the final runs start with no spin.", "tests": "Our sums gave free electrons' exact conductance within 1% in one, two and three dimensions, but they can miscount at a node or a small gap, usually upwards, unless the mesh there is very fine. Several metals' bulk conductances are within about 1% of those that a second code, our DFT code, gave by another method, and CoSi's and CuAl2's within 3%. A finer mesh moved most tested bulks' by at most about 1%. In seven films, of Cu, Ru, Mo, NiAl, MoP, CoSi and NbAs, a cutoff of 600 eV, 5 Å more vacuum, denser k-points or a finer mesh for the bands moved r²SCAN's conductance by at most 1.1%, its excess energy by 0.4% and its work function by 0.03 eV (0.7%). ", "lab_check": "The conductance hasn't been checked against measurements. The work functions missed our check, on 24 clean faces of ten elements, in films of 1.5 nm or more, against Derry, Kern and Worth's recommended values (as arXiv:1902.07811 quotes them). On average r²SCAN's were 0.28 eV (5.9%) off, PBEsol's 0.20 eV (4.2%) and RPBE's 0.41 eV (8.7%), mostly too low, where our mark was 5%. Their changes between faces were 38 to 43% off, against a mark of 35%, though about 89% had the right sign.", "results": {"r²SCAN": {"ballistic_conductance_along": {"[11-20]": {"in_quanta_of_2e2_over_h_per_nm_of_width": 15.5, "per_area_of_the_cross_section_per_fOhm_m2": 0.292, "the_bulk's_per_fOhm_m2": 0.264, "over_the_bulk's": 1.1, "quanta_with_the_chemical_potential_shifted_by_eV": {"-0.2": 20.0, "-0.1": 17.7, "+0.1": 13.5, "+0.2": 11.6}, "conductivity_over_the_bulk's_if_all_states_had_one_lifetime": 1.08}, "[1-100]": {"in_quanta_of_2e2_over_h_per_nm_of_width": 15.5, "per_area_of_the_cross_section_per_fOhm_m2": 0.292, "the_bulk's_per_fOhm_m2": 0.264, "over_the_bulk's": 1.1, "quanta_with_the_chemical_potential_shifted_by_eV": {"-0.2": 19.9, "-0.1": 17.6, "+0.1": 13.5, "+0.2": 11.6}, "conductivity_over_the_bulk's_if_all_states_had_one_lifetime": 1.08}}, "density_of_states_at_the_chemical_potential_per_eV_and_atom_of_the_conductor": 0.149, "the_bulk's_density_of_states": 0.135, "work_function_eV": 5.13, "excess_energy_eV_per_atom": 0.112, "excess_energy_per_nominal_surface_J_m2": 3.55}, "PBEsol": {"lengths_scaled_by": 0.9952, "ballistic_conductance_along": {"[11-20]": {"in_quanta_of_2e2_over_h_per_nm_of_width": 17.8, "per_area_of_the_cross_section_per_fOhm_m2": 0.336, "the_bulk's_per_fOhm_m2": 0.303, "over_the_bulk's": 1.11, "quanta_with_the_chemical_potential_shifted_by_eV": {"-0.2": 22.3, "-0.1": 19.7, "+0.1": 15.7, "+0.2": 13.5}, "conductivity_over_the_bulk's_if_all_states_had_one_lifetime": 1.09}, "[1-100]": {"in_quanta_of_2e2_over_h_per_nm_of_width": 17.8, "per_area_of_the_cross_section_per_fOhm_m2": 0.336, "the_bulk's_per_fOhm_m2": 0.303, "over_the_bulk's": 1.11, "quanta_with_the_chemical_potential_shifted_by_eV": {"-0.2": 22.3, "-0.1": 19.7, "+0.1": 15.8, "+0.2": 13.6}, "conductivity_over_the_bulk's_if_all_states_had_one_lifetime": 1.09}}, "density_of_states_at_the_chemical_potential_per_eV_and_atom_of_the_conductor": 0.162, "the_bulk's_density_of_states": 0.15, "work_function_eV": 5.03, "excess_energy_eV_per_atom": 0.114, "excess_energy_per_nominal_surface_J_m2": 3.63}, "RPBE": {"lengths_scaled_by": 1.0065, "ballistic_conductance_along": {"[11-20]": {"in_quanta_of_2e2_over_h_per_nm_of_width": 16.3, "per_area_of_the_cross_section_per_fOhm_m2": 0.304, "the_bulk's_per_fOhm_m2": 0.275, "over_the_bulk's": 1.11, "quanta_with_the_chemical_potential_shifted_by_eV": {"-0.2": 21.0, "-0.1": 18.6, "+0.1": 14.2, "+0.2": 12.3}, "conductivity_over_the_bulk's_if_all_states_had_one_lifetime": 1.09}, "[1-100]": {"in_quanta_of_2e2_over_h_per_nm_of_width": 16.3, "per_area_of_the_cross_section_per_fOhm_m2": 0.304, "the_bulk's_per_fOhm_m2": 0.275, "over_the_bulk's": 1.11, "quanta_with_the_chemical_potential_shifted_by_eV": {"-0.2": 21.0, "-0.1": 18.6, "+0.1": 14.2, "+0.2": 12.4}, "conductivity_over_the_bulk's_if_all_states_had_one_lifetime": 1.09}}, "density_of_states_at_the_chemical_potential_per_eV_and_atom_of_the_conductor": 0.163, "the_bulk's_density_of_states": 0.151, "work_function_eV": 4.86, "excess_energy_eV_per_atom": 0.1, "excess_energy_per_nominal_surface_J_m2": 3.13}, "PBEsol+SOC": {"lengths_scaled_by": 0.9952, "ballistic_conductance_along": {"[11-20]": {"in_quanta_of_2e2_over_h_per_nm_of_width": 17.5, "per_area_of_the_cross_section_per_fOhm_m2": 0.331, "the_bulk's_per_fOhm_m2": 0.298, "over_the_bulk's": 1.11, "quanta_with_the_chemical_potential_shifted_by_eV": {"-0.2": 20.5, "-0.1": 18.9, "+0.1": 15.1, "+0.2": 13.4}, "conductivity_over_the_bulk's_if_all_states_had_one_lifetime": 1.06}, "[1-100]": {"in_quanta_of_2e2_over_h_per_nm_of_width": 17.6, "per_area_of_the_cross_section_per_fOhm_m2": 0.333, "the_bulk's_per_fOhm_m2": 0.298, "over_the_bulk's": 1.12, "quanta_with_the_chemical_potential_shifted_by_eV": {"-0.2": 20.6, "-0.1": 19.0, "+0.1": 15.3, "+0.2": 13.6}, "conductivity_over_the_bulk's_if_all_states_had_one_lifetime": 1.06}}, "density_of_states_at_the_chemical_potential_per_eV_and_atom_of_the_conductor": 0.178, "the_bulk's_density_of_states": 0.156}}, "agreement_on_the_conductance_per_area": {"[11-20]": {"range_across_methods_as_percent_of_their_mean": 14, "it_is": "above the bulk's in every method"}, "[1-100]": {"range_across_methods_as_percent_of_their_mean": 14, "it_is": "above the bulk's in every method"}}, "inside_the_film": {"about": "In r²SCAN. The shares of the conductance along [11-20] weigh each state by its projections on the atoms' spheres, which favour d orbitals.", "layers": 29, "spacings_of_the_top_layers_in_the_bulk_and_here_A": [[1.42, 1.355], [1.42, 1.445], [1.42, 1.409]], "percent_of_the_conductance_by_layer_from_the_top": [["W", 12.4], ["C", 1.4], ["W", 5.1], ["C", 0.7], ["W", 4.4], ["C", 0.7], ["W", 4.4], ["C", 0.8], ["W", 4.7], ["C", 1.0], ["W", 5.0], ["C", 1.0], ["W", 5.0], ["C", 1.0], ["W", 5.0], ["C", 1.0], ["W", 5.0], ["C", 1.0], ["W", 5.0], ["C", 1.0], ["W", 4.7], ["C", 0.8], ["W", 4.4], ["C", 0.7], ["W", 4.4], ["C", 0.7], ["W", 5.1], ["C", 1.4], ["W", 12.4]], "surface_states": {"about": "States with over three quarters of their weight within 5 Å of the outermost atoms. We haven't tested which of them are topological.", "percent_of_the_conductance": 26, "percent_of_the_atoms_that_lie_there": 28}}, "structure_in_r²SCAN": {"repeat_A": [[2.9164, 0.0, 0.0], [1.4582, 2.5256, 0.0]], "currents'_directions": {"[11-20]": [1.0, 0.0, 0.0], "[1-100]": [0.0, -1.0, 0.0]}, "atoms_A": [["W", 0.0, 0.0, 7.566], ["C", 1.458, 0.842, 8.921], ["W", 0.0, 0.0, 10.366], ["C", 1.458, 0.842, 11.775], ["W", 0.0, 0.0, 13.209], ["C", 1.458, 0.842, 14.618], ["W", 0.0, 0.0, 16.045], ["C", 1.458, 0.842, 17.461], ["W", 0.0, 0.0, 18.884], ["C", 1.458, 0.842, 20.302], ["W", 0.0, 0.0, 21.722], ["C", 1.458, 0.842, 23.142], ["W", 0.0, 0.0, 24.561], ["C", 1.458, 0.842, 25.981], ["W", 0.0, 0.0, 27.4], ["C", 1.458, 0.842, 28.819], ["W", 0.0, 0.0, 30.239], ["C", 1.458, 0.842, 31.658], ["W", 0.0, 0.0, 33.078], ["C", 1.458, 0.842, 34.498], ["W", 0.0, 0.0, 35.916], ["C", 1.458, 0.842, 37.339], ["W", 0.0, 0.0, 38.755], ["C", 1.458, 0.842, 40.182], ["W", 0.0, 0.0, 41.591], ["C", 1.458, 0.842, 43.025], ["W", 0.0, 0.0, 44.434], ["C", 1.458, 0.842, 45.879], ["W", 0.0, 0.0, 47.234]]}, "run_times": ["r²SCAN relaxation of a bulk crystal, in VASP, 4 runs (1 to 2 atoms): 13 to 41 s each on 16 vCPUs (AMD EPYC, Intel Xeon).", "r²SCAN bands of a bulk crystal, in VASP (2 atoms): 1,062 s on 16 vCPUs (AMD EPYC).", "PBEsol relaxation of a bulk crystal, in VASP, 4 runs (1 to 2 atoms): 5 to 50 s each on 16 vCPUs (AMD EPYC, Intel Xeon).", "PBEsol bands of a bulk crystal, in VASP (2 atoms): 257 s on 16 vCPUs (AMD EPYC).", "RPBE relaxation of a bulk crystal, in VASP, 4 runs (1 to 2 atoms): 10 to 38 s each on 16 vCPUs (AMD EPYC, Intel Xeon).", "RPBE bands of a bulk crystal, in VASP (2 atoms): 310 s on 16 vCPUs (AMD EPYC).", "PBEsol bands with spin–orbit coupling of a bulk crystal, in VASP (2 atoms): 1,563 s on 16 vCPUs (AMD EPYC).", "PBEsol relaxation of a film, in VASP, 2 runs (29 atoms): 3,162 to 7,449 s each on 16 vCPUs (Intel Xeon).", "r²SCAN relaxation of a film, in VASP (29 atoms): 4,818 s on 16 vCPUs (AMD EPYC).", "r²SCAN single point of a film, in VASP, 2 runs (29 atoms): 2,152 to 5,494 s each on 16 vCPUs (AMD EPYC).", "r²SCAN bands of a film, in VASP (29 atoms): 9,306 s on 16 vCPUs (Intel Xeon).", "r²SCAN single point of a bulk crystal, in VASP, 2 runs (1 to 2 atoms): 15 to 33 s each on 16 vCPUs (AMD EPYC, Intel Xeon).", "PBEsol bands of a film, in VASP (29 atoms): 1,962 s on 16 vCPUs (AMD EPYC).", "PBEsol single point of a bulk crystal, in VASP, 2 runs (1 to 2 atoms): 16 to 19 s each on 16 vCPUs (AMD EPYC, Intel Xeon).", "RPBE bands of a film, in VASP (29 atoms): 2,773 s on 16 vCPUs (AMD EPYC).", "RPBE single point of a bulk crystal, in VASP, 2 runs (1 to 2 atoms): 11 to 18 s each on 16 vCPUs (AMD EPYC, Intel Xeon).", "PBEsol bands with spin–orbit coupling of a film, in VASP (29 atoms): 8,259 s on 16 vCPUs (AMD EPYC)."]}